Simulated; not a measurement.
{"formula": "C13H11CuN3O5S", "space_group": "P1", "property": "magnetic ground state among collinear orders", "method": {"name": "r²SCAN+rVV10", "program": "dft", "known_error": "On insulators without a U in our tests, it told rightly whether a magnet has a net moment or is an antiferromagnet in 124 of 135, missed measured ordered moments by 0.4 μB on average, and gave an order to 9 of 22 that really have none. Its competing phases and elements may have used any of our builds. Put on one zero, their energies agreed within 0.13 meV per atom in nine of ten, but about one magnetic run in fifty ended in another state."}, "notes": ["The moments are spins alone, and a site's is that within a sphere whose radius is about 0.4 of its atom's shortest bond.", "A label such as Cu1 counts that element's sites, in the structure's order.", "Without a U, the gap in r²SCAN+rVV10 of a compound with moments on an open d shell can be several times too narrow."], "caution": "Some of these results are doubtful; see the notes after them.", "values": {"magnetic_order": "ferrimagnetic", "kind_of_order_is_decided_in_this_method": false, "net_moment_μB_per_formula_unit": 0.0, "site_moments_μB": {"Cu1": 0.65, "Cu2": -0.65, "O2": 0.06, "O6": -0.06, "O7": -0.05, "O10": 0.06, "N2": -0.05, "N3": -0.06, "N4": 0.06, "N5": 0.05}, "list_of_orders": [{"order": "spins opposed in all of the Cu1–Cu2 pairs at 5.59 Å, all at 5.63 Å, all at 6.76 Å and none at 8.71 Å", "energy_meV_per_magnetic_atom": -0.2}, {"order": "the ground state's order (spins opposed in all of the Cu1–Cu2 pairs at 5.59 Å, all at 5.63 Å, all at 6.76 Å and all at 8.71 Å)", "energy_meV_per_magnetic_atom": -0.2}, {"order": "spins opposed in none of the Cu1–Cu2 pairs at 5.59 Å, none at 5.63 Å, all at 6.76 Å and none at 8.71 Å", "energy_meV_per_magnetic_atom": -0.2}, {"order": "spins opposed in none of the Cu1–Cu2 pairs at 5.59 Å, none at 5.63 Å, all at 6.76 Å and all at 8.71 Å", "energy_meV_per_magnetic_atom": -0.1}, {"order": "parallel spins", "energy_meV_per_magnetic_atom": 0}]}, "structure": {"cell": {"a": 7.573, "b": 9.22, "c": 10.814, "alpha": 106.62, "beta": 101.2, "gamma": 90.55}, "sites": [["Cu", "1a", -0.0007, 0.0004, -0.0023], ["Cu", "1a", 0.456, 0.3597, 0.8378], ["C", "1a", 0.0154, 0.3615, 0.3505], ["C", "1a", 0.0445, 0.2249, 0.2638], ["C", "1a", 0.1391, 0.5376, 0.9854], ["C", "1a", 0.2316, 0.9224, 0.659], ["C", "1a", 0.2371, 0.8877, 0.5265], ["C", "1a", 0.3049, 0.0628, 0.7422], ["C", "1a", 0.3125, 0.1046, 0.8868], ["C", "1a", 0.3144, 0.9948, 0.4813], ["C", "1a", 0.3833, 0.1336, 0.5705], ["C", "1a", 0.4065, 0.4478, 0.1585], ["C", "1a", 0.4198, 0.2946, 0.0894], ["C", "1a", 0.4484, 0.4993, 0.2958], ["C", "1a", 0.4803, 0.1968, 0.1649], ["C", "1a", 0.5064, 0.4003, 0.3684], ["C", "1a", 0.5235, 0.2495, 0.3013], ["C", "1a", 0.5976, 0.8183, 0.8484], ["C", "1a", 0.7545, 0.8404, 0.5394], ["C", "1a", 0.778, 0.9339, 0.4628], ["C", "1a", 0.7816, 0.8986, 0.6761], ["C", "1a", 0.8284, 0.2491, 0.9386], ["C", "1a", 0.8341, 0.086, 0.5259], ["C", "1a", 0.8331, 0.0534, 0.7409], ["C", "1a", 0.8558, 0.4326, 0.1651], ["C", "1a", 0.86, 0.1455, 0.6617], ["C", "1a", 0.8898, 0.2934, 0.0849], ["C", "1a", 0.9208, 0.4672, 0.3], ["O", "1a", 0.0339, 0.7601, 0.2436], ["O", "1a", 0.1115, 0.8981, 0.1283], ["O", "1a", 0.1884, 0.4622, 0.6874], ["O", "1a", 0.2556, 0.0097, 0.9342], ["O", "1a", 0.3207, 0.5934, 0.5889], ["O", "1a", 0.4822, 0.5576, 0.9731], ["O", "1a", 0.4816, 0.4713, 0.7095], ["O", "1a", 0.7495, 0.341, 0.8859], ["O", "1a", 0.8296, 0.8746, 0.1429], ["O", "1a", 0.9484, 0.797, 0.8691], ["N", "1a", 0.3254, 0.5104, 0.6608], ["N", "1a", 0.3786, 0.1661, 0.6982], ["N", "1a", 0.3845, 0.2463, 0.9521], ["N", "1a", 0.8668, 0.1075, 0.8781], ["N", "1a", 0.9836, 0.1924, 0.1339], ["N", "1a", 0.9875, 0.8426, 0.1728], ["H", "1a", 0.0669, 0.3851, 0.4555], ["H", "1a", 0.0514, 0.5534, 0.0561], ["H", "1a", 0.1084, 0.6151, 0.9259], ["H", "1a", 0.1195, 0.1391, 0.2973], ["H", "1a", 0.1299, 0.4204, 0.9239], ["H", "1a", 0.1741, 0.8433, 0.7], ["H", "1a", 0.1826, 0.7787, 0.4592], ["H", "1a", 0.3218, 0.9703, 0.3783], ["H", "1a", 0.4453, 0.2216, 0.5415], ["H", "1a", 0.4358, 0.618, 0.3451], ["H", "1a", 0.4946, 0.0791, 0.1154], ["H", "1a", 0.4724, 0.7971, 0.775], ["H", "1a", 0.5398, 0.4414, 0.4751], ["H", "1a", 0.5729, 0.1707, 0.3555], ["H", "1a", 0.5972, 0.7459, 0.9123], ["H", "1a", 0.6218, 0.9375, 0.905], ["H", "1a", 0.7166, 0.7202, 0.4947], ["H", "1a", 0.7587, 0.8884, 0.3565], ["H", "1a", 0.7814, 0.5107, 0.1202], ["H", "1a", 0.8605, 0.1599, 0.4686], ["H", "1a", 0.9035, 0.2641, 0.7081], ["H", "1a", 0.8997, 0.5764, 0.3647], ["S", "1a", 0.3641, 0.5901, 0.0771], ["S", "1a", 0.7754, 0.7615, 0.7622]], "relaxed_in": "r²SCAN+rVV10", "starting_structure": "a measured one from the Crystallography Open Database"}, "ground_state": {"method": "r²SCAN+rVV10", "program": "dft", "energy_above_hull_meV_per_atom": 383}, "notes_on_the_results": {"notes": ["By their coarse meshes of k-points, the list's energies can be several meV off.", "The lowest orders that were compared lie within 1 meV per magnetic atom of each other, so in this method the crystal would order only below about 10 K, if at all, unless other pairs of spins couple more strongly.", "The magnetic order is undecided, since the lowest states are too close to rank with confidence. One of them has a net moment of 1.0 μB per formula unit, and the values are for another. Its opposed Cu moments are equal, as in an antiferromagnet, and it counts as ferrimagnetic only because no symmetry relates their sites. Spins are opposed in all of the Cu1–Cu2 pairs at 5.59 Å and in all at 5.63 Å.", "This is the lowest state found from 17 collinear starts. The list's distances and energies, per Cu, are from rougher runs with fewer k-points, on the structure relaxed from parallel spins. With the full k-points, and relaxed only where that promised a gain, this state lies 0.2 meV per Cu below parallel spins. Relaxing this order promised next to no gain, so its structure is the one to which the parallel start relaxed. In the rougher runs, an opposed order at −0.1 meV per Cu has a gap in r²SCAN+rVV10 that is 0.06 eV wider than parallel spins'. The list leaves out further states, from −0.1 up."]}}